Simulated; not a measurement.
{"formula": "VN", "space_group": "I4_1md", "property": "lattice thermal conductivity", "of": {"temperature_K": 300}, "method": {"name": "the phonons' Boltzmann equation with three-phonon, four-phonon and isotope scattering but none by electrons, and wave-like tunnelling between branches, on forces from r²SCAN", "program": "The DFT code, phono3py 4.13 and FourPhonon 1.3, with our own scripts for the force constants", "known_error": "In our test of r²SCAN near 300 K on 44 crystals that are bonded in three dimensions, it lay typically 13% above single crystals' measured values and 50% above polycrystals', and one in ten was off by a factor of 2. None of those was a metal or a magnet, or held hydrogen."}, "notes": ["The conductivity is a mean over directions, for the perfect lattice as it is at 0 K, whether or not that survives to this temperature.", "The force constants were fitted to the forces in 128 randomly displaced supercells, without the long-range forces of Born charges, for which the crystal's gap in r²SCAN is too narrow.", "The strongest bonds set the cubic forces' share, which says little of a loosely held atom.", "The carriers' medians are weighted by the heat that each mode carries, and that of the free path needn't be the product of the other two. These medians follow whichever modes still carry the heat, so more scattering can raise them.", "Branches are counted from the lowest at each wavevector.", "The phonons' mesh has 3,610 wavevectors, and a listed mode's share of the heat is that of all its equivalent wavevectors together. The modes nearest Γ also stand for the longer waves that the mesh misses, so their shares, and those of the lowest frequencies, depend on the mesh.", "The grains' walls are taken to scatter every phonon. The values by axis within one grain have the bulk crystal's tunnelling.", "As calculated, the crystal has no gap, or one of under 0.1 eV. Heat that electrons carry, which is most of a good metal's, is left out, and so is their scattering of phonons.", "The heat capacity and the diffusivity too are the vibrations' alone.", "Wavevectors q are in the reciprocal axes of the conventional cell."], "caution": "The crystal's structure or ground state is in some doubt; see the notes after the results.", "structure": {"cell": {"a": 2.672, "c": 9.495}, "sites": [["V", "4a", 0, 0, 0], ["N", "4a", 0, 0, 0.4177]], "relaxed_in": "r²SCAN", "starting_structure": "a guess, made by putting other elements into a known structure and scaling its cell"}, "values": {"conductivity_W_per_m_K": 130, "conductivity_by_axis_W_per_m_K": {"a": 140, "b": 140, "c": 100}, "isotopically_pure_conductivity_W_per_m_K": 130, "conductivity_in_100_nm_grains_W_per_m_K": 61, "conductivity_by_axis_within_one_100_nm_grain_W_per_m_K": {"a": 69, "b": 69, "c": 44}, "frequency_below_which_heat_is_carried_in_100_nm_grains_cm-1": {"50%": 285, "90%": 420}, "percent_of_heat_by_the_lowest_three_branches_in_100_nm_grains": 66, "lattice_thermal_diffusivity_mm2_per_s": 40, "isochoric_heat_capacity_MJ_per_m3_K": 3.22, "heat_carriers": {"median_free_path_nm": 98, "median_speed_km_per_s": 6.0, "median_lifetime_ps": 18, "percent_of_heat_capacity_that_carries_half_the_heat": 3.6}, "frequency_below_which_heat_is_carried_cm-1": {"50%": 218, "90%": 385}, "percent_of_heat_by_frequency_cm-1": {"0 to 100": 14, "100 to 150": 15, "150 to 200": 16, "200 to 250": 13, "250 to 300": 13, "300 to 350": 13, "350 to 400": 9, "400 to 450": 4, "over 450": 3}, "percent_of_heat_by_branch": {"1": 21, "2": 31, "3": 25, "4": 8, "5": 8, "6": 5, "7 to 12": 3}, "modes_that_carry_the_most_heat": [{"branch": 3, "at": "q = (1/19, 0, 0)", "equivalent_wavevectors": 4, "frequency_cm-1": 75, "speed_km_per_s": 11, "lifetime_ps": 140, "percent_of_heat": 3.7}, {"branch": 3, "at": "q = (1/19, 0, 1/5)", "equivalent_wavevectors": 8, "frequency_cm-1": 101, "speed_km_per_s": 10, "lifetime_ps": 60, "percent_of_heat": 2.3}, {"branch": 3, "at": "q = (0, 0, 1/5)", "equivalent_wavevectors": 2, "frequency_cm-1": 74, "speed_km_per_s": 10, "lifetime_ps": 140, "percent_of_heat": 1.6}, {"branch": 2, "at": "q = (1/19, 0, 1/5)", "equivalent_wavevectors": 8, "frequency_cm-1": 67, "speed_km_per_s": 6.9, "lifetime_ps": 91, "percent_of_heat": 1.6}, {"branch": 3, "at": "q = (2/19, 1/19, 1/5)", "equivalent_wavevectors": 16, "frequency_cm-1": 174, "speed_km_per_s": 10, "lifetime_ps": 24, "percent_of_heat": 1.3}, {"branch": 3, "at": "q = (1/19, 1/19, 1/5)", "equivalent_wavevectors": 8, "frequency_cm-1": 122, "speed_km_per_s": 10, "lifetime_ps": 38, "percent_of_heat": 1.2}, {"branch": 3, "at": "q = (2/19, 0, 1/5)", "equivalent_wavevectors": 8, "frequency_cm-1": 162, "speed_km_per_s": 10, "lifetime_ps": 36, "percent_of_heat": 1.0}, {"branch": 2, "at": "q = (1/19, 1/19, 1/5)", "equivalent_wavevectors": 8, "frequency_cm-1": 81, "speed_km_per_s": 7.0, "lifetime_ps": 65, "percent_of_heat": 1.0}], "heat_capacity_weighted_anharmonic_linewidth_percent_of_frequency": 0.17, "cubic_forces_at_classical_thermal_displacements_percent_of_harmonic": 9, "four_phonon_percent_of_heat_carrying_phonons_scattering": 1, "tunnelling_percent_of_conductivity": 0}, "measured": ["Measured on VN (Fm-3m): thermal conductivity 11.3 W/(m K) (293 K).", "Measured on VN (Fm-3m): thermal conductivity 11.25 W/(m K).", "Measured on VN (cubic, Fm-3m): thermal conductivity 11.3 W/(m K).", "Measured on VN (Fm-3m): thermal conductivity 11.3 W/(m K) (293 K, zero porosity)."], "ground_state": {"method": "r²SCAN", "program": "dft", "energy_above_hull_meV_per_atom": 26, "magnetic_order": "none"}, "notes_on_the_results": {"notes": ["The conductivity would be 2% higher without four-phonon scattering, and 6% lower in the relaxation-time approximation.", "Our own correction for the longest sound waves, which phono3py's mesh samples poorly, gives 7% of the conductivity.", "By the fitted force constants, the lowest optical mode at Γ is 295 cm⁻¹, moving the atoms mostly perpendicular to c, with 91% of its kinetic energy on V; and the lowest mode of the waves that double the cell, at the zone-boundary point q = (0, 0, 1), is 194 cm⁻¹, moving the atoms mostly perpendicular to c, with 84% of its kinetic energy on V and 16% on N.", "A separate calculation of its harmonic spectrum, by frozen waves, found no imaginary mode at its own wavevectors.", "The remaining notes are on the crystal's structure and ground state.", "The crystal lies 26 meV per atom above another structure of this formula, one from the Materials Project in space group P-6m2.", "In r²SCAN, a gap as narrow as this crystal's is often half the real one, or less."]}, "run_times": {"this_property": ["Drawing of randomly displaced supercells: 1 s on 4 vCPUs (Intel Xeon).", "r²SCAN single point, 100 runs: from 8 s (24 atoms, 80 k-points) to 52 s (32 atoms, 180 k-points) on 16 vCPUs (AMD EPYC), summing to 26 min.", "r²SCAN single point, 32 runs: from 19 s (16 atoms, 100 k-points) to 34 s (16 atoms, 140 k-points) on 4 vCPUs (AMD EPYC), summing to 13 min.", "phono3py and FourPhonon, phonon Boltzmann transport with three-phonon scattering and randomly sampled four-phonon processes, after a fit of force constants to given forces (4 atoms, 3,610 three-phonon q-points): 2.8 min on 16 vCPUs (AMD EPYC).", "Together these used 8.6 vCPU-hours."]}}